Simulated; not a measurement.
{"formula": "Rb2TaTe3", "space_group": "P-1", "property": "effective masses", "method": {"name": "r²SCAN+rVV10 without spin–orbit coupling or phonons, as the bare bands' conductivity masses, averaged over each edge's carriers at 300 K", "program": "The DFT code and BoltzTraP2 26.3.1", "known_error": "We have no test on bands as narrow as its holes', whose masses depend strongly on the functional, and whose real carriers often hop as small polarons, while in our tests the electrons' masses of 12 semiconductors were 8% off HSE06's."}, "notes": ["A carrier's mass is the harmonic mean over directions.", "The distance to the next band is the least at one k-point, among the states within 0.1 eV of the edge.", "Spin–orbit coupling on its heavy atoms can change the masses markedly.", "Coordinates of k are in the reciprocal axes of the conventional cell.", "The remaining notes are on the crystal's structure and ground state.", "The gap in r²SCAN+rVV10 is typically 20 to 30% too narrow, by our tests."], "caution": "Some of these results are doubtful; see the notes after them.", "structure": {"cell": {"a": 7.656, "b": 8.093, "c": 9.313, "alpha": 73.95, "beta": 69.61, "gamma": 68.84}, "sites": [["Rb", "2i", 0.0898, 0.19, 0.1349], ["Rb", "2i", 0.375, 0.5383, 0.3046], ["Ta", "2i", 0.3799, 0.0485, 0.6591], ["Te", "2i", 0.1425, 0.3663, 0.7126], ["Te", "2i", 0.2644, 0.9136, 0.4873], ["Te", "2i", 0.3913, 0.8195, 0.918]], "relaxed_in": "r²SCAN+rVV10", "starting_structure": "a calculated one from the Open Quantum Materials Database"}, "values": {"electron_mass_mₑ": 2.6, "electron_masses_by_direction_mₑ": {"at 19° from [1−1−1]": 1.7, "at 11° from [11−1]": 2.2, "at 24° from [101]": 8.0}, "electron_density_of_states_mass_mₑ": 5.4, "effective_density_of_conduction_states_at_300_K_per_cm3": 3.2e+20, "conduction_bottom_at": "Γ", "distance_to_the_next_conduction_band_eV": 0.01, "hole_mass_mₑ": 4.9, "hole_masses_by_direction_mₑ": {"at 10° from a": 2.8, "at 10° from the normal to the ac plane": 7.2, "at 11° from the normal to the ab plane": 9.1}, "hole_density_of_states_mass_mₑ": 5.7, "effective_density_of_valence_states_at_300_K_per_cm3": 3.4e+20, "valence_top_at": "zone-boundary point k = (0.5, 0.5, 0.5)", "distance_to_the_next_valence_band_eV": 0.63}, "ground_state": {"method": "r²SCAN+rVV10", "program": "dft", "energy_above_hull_meV_per_atom": 44, "magnetic_order": "none"}, "notes_on_the_results": {"notes": ["HSE06 puts the conduction bottom near k = (−0.18, 0.43, 0.04), so the electrons' masses may differ from these.", "With spin–orbit coupling the conduction bottom is at a point near k = (0.21, 0.54, −0.08), so the electrons' masses may differ from these."]}, "run_times": {"this_property": ["r²SCAN+rVV10 single point with band energies, 5 runs (12 atoms, 3×3×3 k-mesh): from 15 s (bands at 62 k-points) to 46 s (bands at 320 k-points) on 16 vCPUs, summing to 2.5 min.", "BoltzTraP2, band interpolation and Boltzmann transport (12 atoms, 5 bands, 587 irreducible k-points): 9 s on 4 vCPUs (AMD EPYC).", "Together these used 41 vCPU-minutes."]}}